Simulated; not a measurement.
{"formula": "Li2MnVSe4", "space_group": "P2/m", "property": "orbital make-up of the electronic states", "method": {"name": "r²SCAN, with Löwdin's projections of the states", "program": "our DFT code", "known_error": "In our tests on 61 crystals, our DFT code and VASP agreed within 0.05 eV on a centre and 1 point on a share nine times in ten, but another choice of orbitals often changes a share by 10 to 60% of itself, and typically moves a centre by 0.1 eV, or by 0.3 for an early metal's d and 0.7 for a metal's p."}, "notes": ["Our DFT code projects the states on free atoms' orbitals, made orthogonal by Löwdin's method, and our own script averages over energy, so counts and shares are approximate.", "A shell's centre is the mean energy of the middle 80% of its filled states, over all its element's atoms, and its marks are the means around their 10% and 90% points. Its count includes its share of the bonds, so a formally empty shell has one too.", "Energies are from the Fermi level, and states are counted down to −12 eV, or −17 for V 3d and Se 4p. A shell may have gaps between its marks, so its centre is a mean and needn't be a level. Weight in a distant band can pull a mark far out, and the centre too.", "Densities of states are of both spins, and are converged to about 5%, except beside narrow peaks and in dips. Those at the Fermi level are averaged over about 0.1 eV, so beside a steep edge they take in its tail.", "The rest of the states lies in shells that aren't named, such as most elements' outer s, or in no orbital, as between the atoms. Most metals' empty p shells aren't projected on, so their neighbours' counts and shares take in part of that weight.", "These states are calculated without spin–orbit coupling, which would split Se 4p.", "The remaining notes are on the crystal's structure and ground state.", "Without a U, r²SCAN can turn an insulating sulfide or selenide with moments into a metal, as r²SCAN did GaV₄S₈ in our tests, though most such metals had no gap in HSE06 either.", "r²SCAN can give a metal moments that are too large, or that the real one lacks, and can choose the wrong order."], "structure": {"cell": {"a": 6.503, "b": 3.674, "c": 6.67, "beta": 109.09}, "sites": [["Li", "1a", 0, 0, 0], ["Li", "1e", 0.5, 0.5, 0], ["Mn", "1f", 0, 0.5, 0.5], ["V", "1g", 0.5, 0, 0.5], ["Se", "2m", 0.2441, 0, 0.7292], ["Se", "2n", 0.26, 0.5, 0.2688]], "relaxed_in": "r²SCAN", "starting_structure": "a calculated one from the Alexandria database"}, "values": {"filled_shells": {"Mn 3d": {"electrons_per_atom": 5.3, "centre_eV": -3.49, "lower_mark_eV": -4.7, "upper_mark_eV": -1.7}, "V 3d": {"electrons_per_atom": 3.6, "centre_eV": -1.94, "lower_mark_eV": -4.7, "upper_mark_eV": -0.4}, "Se 4p": {"electrons_per_atom": 4.9, "centre_eV": -3.06, "lower_mark_eV": -4.9, "upper_mark_eV": -1.2}}, "states_at_the_fermi_level_per_eV_per_atom": 0.33, "mean_states_per_eV_per_atom_in_ranges_from_the_fermi_level": {"−1.5 to 0 eV": 0.4, "−0.3 to 0 eV": 0.34, "0 to 0.3 eV": 0.47, "0 to 1.5 eV": 0.22}, "shares_at_the_fermi_level_percent": {"Se 4p": 51, "V 3d": 31, "Mn 3d": 14, "the rest": 4}, "states_at_the_fermi_level_per_eV_per_atom_of_its_element": {"Mn 3d": 0.38, "V 3d": 0.82, "Se 4p": 0.34}}, "ground_state": {"method": "r²SCAN", "program": "our DFT code", "energy_above_hull_meV_per_atom": 12, "magnetic_order": "ferromagnetic"}, "notes_on_the_results": {"notes": ["Within 1.5 eV of the Fermi level the density of states, per eV and atom and averaged over about 0.1 eV, is highest (0.54) at +0.25 eV. Within 1.5 eV of the Fermi level it is lowest (0.018) at +0.95 eV."]}, "run_times": {"this_property": ["Our DFT code, r²SCAN single point with density of states (8 atoms, 360 k-points, 2,178-point k-mesh for the density of states, spin-polarised): 4.7 min on 16 vCPUs (Intel Xeon)."]}}